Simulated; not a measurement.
{"formula": "InSb", "space_group": "F-43m", "property": "a first look at the mean thermal expansion and, from orthorhombic up, each axis's", "method": {"name": "quasi-harmonic phonons in a learned potential, starting from the crystal as relaxed in r²SCAN+rVV10", "program": "the learned potential PET-MAD", "settings": {"potential": "PET-MAD"}, "run_in": "PET-MAD", "by_quantity": ["bulk modulus: PET-MAD, Reuss's bound at 300 K, on a structure that the potential relaxed and DFT didn't", "Grüneisen parameter, linear thermal expansion: PET-MAD, quasi-harmonic to first order, on a structure that the potential relaxed and DFT didn't, at 300 K", "heat capacity: PET-MAD, quasi-harmonic to first order, at constant pressure, on a structure that the potential relaxed and DFT didn't, at 300 K", "mean linear thermal expansion: PET-MAD, quasi-harmonic to first order, on a structure that the potential relaxed and DFT didn't"], "in_general": "The potential, not DFT, relaxes the crystal, whose phonons are calculated with it pulled and pushed. Grüneisen's relation gives the expansion, at the volume of 0 K. A potential's phonons can change erratically with strain. Which axis expands most is often wrong. The potential gives the forces and stresses. Our own scripts relax the crystal and take its compliance and force constants by finite differences, phonopy interpolates those, and the scripts sum over the modes.", "caveats": ["This first-order formula was chosen here over the full quasi-harmonic one because it matched measured expansions better, and this crystal may have been among those compared."]}, "values": {"mean_linear_thermal_expansion_at_300_K_by_a_learned_potential_in_10⁻⁶/K": 4.9, "mean_linear_thermal_expansion_from_300_to_1000_K_by_a_learned_potential_in_10⁻⁶/K": 5.1, "mean_Grüneisen_parameter_at_300_K_by_a_learned_potential": 0.56, "thermal_pressure_coefficient_at_300_K_by_a_learned_potential_in_MPa/K": 0.64, "Reuss_bulk_modulus_at_300_K_by_a_learned_potential_in_GPa": "43.6 (and 44.3 at 0 K without vibrations)", "heat_capacity_at_constant_pressure_at_300_K_by_a_learned_potential_in_J/(K·mol_of_atoms)": 24.2, "thermal_expansion_along_a_at_300_K_by_a_learned_potential_in_10⁻⁶/K": 4.9, "thermal_expansion_along_b_at_300_K_by_a_learned_potential_in_10⁻⁶/K": 4.9, "thermal_expansion_along_c_at_300_K_by_a_learned_potential_in_10⁻⁶/K": 4.9}, "structure": {"cell": {"a": 6.522}, "sites": [["In", "4a", 0, 0, 0], ["Sb", "4c", 0.25, 0.25, 0.25]], "relaxed_in": "r²SCAN+rVV10", "starting_structure": "a measured one from the Crystallography Open Database"}, "notes_on_the_results": {"notes": ["Thermal expansion, quasi-harmonic to first order, in the learned potential PET-MAD, which learned r²SCAN. The potential itself relaxed the crystal, to 34.94 Å³ per atom, and every value here is for that structure, which DFT didn't relax. The phonons are on a dense mesh, with the crystal pulled and pushed a little. It leaves out electrons, spins, defects, melting and other changes of phase, and any anharmonicity beyond the modes' shift with strain.", "At 300 K the mean linear coefficient is 4.9 × 10⁻⁶/K. The mean coefficient is 2.6 at 100 K, 4.4 at 200 K, 5.0 at 400 K, 5.1 at 500 K, 5.1 at 700 K, 5.2 at 1000 K and 5.2 at 1300 K, and averages 5.1 from 300 to 1000 K. The modes and the stiffness are kept as at 0 K, so a real crystal's coefficient usually rises further when hot.", "At 300 K the coefficient is the mean Grüneisen parameter, 0.56, times the heat capacity, 1.14 J/(K cm³), over three times the bulk modulus, 44.0 GPa by Reuss's bound, all at the volume that zero-point motion gives at 0 K. The first two multiply to the thermal pressure coefficient, by which the pressure rises at fixed volume: 0.64 MPa/K.", "The lowest third of the modes, at 45 cm⁻¹ on average and with 55% of their kinetic energy on In, have a Grüneisen parameter of −0.90, and add −2.7 × 10⁻⁶/K to the mean coefficient. For the middle third (131 cm⁻¹, 50% on Sb) those are 1.12 and 3.2, and for the highest (173 cm⁻¹, 55% on Sb) 1.53 and 4.3.", "Modes with a negative Grüneisen parameter, which stiffen as the crystal swells, take 2.8 × 10⁻⁶/K from the mean coefficient, which is 36% of what the rest adds. They lie at 45 cm⁻¹ on average, with 55% of their kinetic energy on In.", "Zero-point motion changes the static crystal's volume by +0.24%, and warming to 300 K by a further +0.26%. That takes the bulk modulus from the static crystal's 44.3 GPa to 43.6. The heat capacity at 300 K is 24.2 J/(K·mol of atoms) at constant volume, and 24.2 at constant pressure."]}, "run_times": {"this_calculation": ["The learned potential PET-MAD, relaxation (2 atoms): 9 s on 4 vCPUs (AMD EPYC).", "The learned potential PET-MAD, relaxation, and quasi-harmonic phonons in supercells (2-atom unit cell): 30 s on 4 vCPUs (AMD EPYC).", "Together these used 2.6 vCPU-minutes."]}}